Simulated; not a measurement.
{"formula": "Na2CeO3", "space_group": "C2/m", "property": "Bader charges", "method": {"name": "r²SCAN, with Bader's analysis of the density", "program": "our DFT code", "known_error": "In our tests on over 100 crystals, our DFT code's and VASP's mean charges of an element differed by 0.01 e in the median, and by about 0.3 e at most, in perchlorates, where our DFT code's match a calculation with all the electrons."}, "notes": ["A Bader charge is not an oxidation state: in a salt it's usually smaller, and in an alloy it also counts how the atoms share the space.", "Our own script averages the atoms' charges, and gives any maximum of the density on a bond between two like atoms of a non-metal or metalloid to those atoms.", "The remaining notes are on the crystal's structure and ground state.", "The gap in r²SCAN is typically 20 to 30% too narrow, by our tests."], "structure": {"cell": {"a": 6.02, "b": 10.38, "c": 5.835, "beta": 110.5}, "sites": [["Na", "2a", 0, 0, 0], ["Na", "2d", 0, 0.5, 0.5], ["Na", "4g", 0, 0.3426, 0], ["Ce", "4h", 0, 0.1674, 0.5], ["O", "4i", 0.2128, 0, 0.7231], ["O", "8j", 0.2444, 0.1813, 0.2825]], "relaxed_in": "r²SCAN", "starting_structure": "a calculated one from the Alexandria database"}, "values": {"mean_charges_e": {"Na": 0.87, "Ce": 2.26, "O": -1.33}, "mean_basin_volumes_Å3": {"Na": 8.6, "Ce": 15.9, "O": 17.4}}, "ground_state": {"method": "r²SCAN", "program": "our DFT code", "energy_above_hull_meV_per_atom": 0, "magnetic_order": "none"}, "run_times": {"this_property": ["Our DFT code, r²SCAN single point with Bader charges (12 atoms, 240 k-points): 50 s on 4 vCPUs (Intel Xeon)."]}}